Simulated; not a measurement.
{"series": "on α-cristobalite SiO₂(101) with 4.9 single silanols per nm²: SiH(NMe₂)₃ binds at O–H and loses NMe₂ as HNMe₂, with or without a helper, whose own adsorption counts in energies from the gas", "what_changes": "the helping molecule", "about": "These values are gathered from the members' own records, and the series may have further members that aren't given here. A pair of members is compared in the methods that have both. The methods disagree on it if two put it in opposite orders, each by more than any stated margin, and it's otherwise too close to tell if one is within that margin. Signs are counted likewise. A percentage is null where the mean size is within the margin. Agreement between methods doesn't show that they're right.", "quantities": [{"quantity": "the barrier from the lowest earlier minimum on the surface to the saddle, in eV", "methods_and_checks": [{"for": ["one H₂O from the gas, which passes the proton on", "one MeNH₂ from the gas, which passes the proton on"], "about": "Plane-wave PAW DFT on slabs in VASP 6.6.1, with no zero-point terms. A learned potential proposed the structures, r²SCAN+rVV10 converged them, and any other method is a single point on those. This sort of step missed our check against measurements. Against 4 measured apparent activation energies, of silanes with silica's OH and of water with Al–CH₃, with zero-point terms added, r²SCAN+rVV10 was off by 0.27 eV on average (31% of their mean size), and too low in 2. On the same structures the error was 0.26 eV (30%) in HSE06-D3(BJ), 0.28 eV (33%) in rev-vdW-DF2, 0.48 eV (56%) in RPBE. Of 5 differences over 0.3 eV between those cases, r²SCAN+rVV10 had the right sign in 3, and was off by 0.45 eV (55%) on average. One reference was measured in supercritical CO₂, and one is our slope through two measured rates. No barrier of a metal precursor, or on a nitride, was checked. As a rough test of energies, one molecule's ligand exchanges in r²SCAN+rVV10 released this share of a whole cycle's measured heat, which includes the film's condensation: 72% for Al₂O₃. These checks, and any counts of repeated searches, are from calculations in our DFT code, another code. On our DFT code's structures for 81 cases, VASP's barriers and energies differed from that code's by a mean 0.016 eV in r²SCAN+rVV10 (1.4% of their mean size), by 0.009 eV or less in HSE06-D3(BJ) and RPBE (under 1%), and by 0.031 eV in rev-vdW-DF2 (3%). In the 38 quickest of 64 cases that were repeated whole, r²SCAN+rVV10's values differed by a median 0.013 eV (1%). But three of those searches ended with another path or site, and had values up to fourfold, or 1.5 eV, apart. RPBE has no dispersion term, so can put a state that dispersion binds, as it does a large adsorbed molecule, far too high. The methods' agreement is therefore also counted without it. A value “on a cluster” is a hybrid's on the slab, corrected to the named method on a cluster that is cut from it, and so isn't independent of that hybrid's."}, {"for": ["one NH₃ from the gas, which passes the proton on"], "about": "Plane-wave PAW DFT on slabs in VASP 6.6.1, with no zero-point terms. A learned potential proposed the structures, r²SCAN+rVV10 converged them, and any other method is a single point on those. This sort of step missed our check against measurements. Against 4 measured apparent activation energies, of silanes with silica's OH and of water with Al–CH₃, with zero-point terms added, r²SCAN+rVV10 was off by 0.27 eV on average (31% of their mean size), and too low in 2. On the same structures the error was 0.26 eV (30%) in HSE06-D3(BJ), 0.28 eV (33%) in rev-vdW-DF2, 0.48 eV (56%) in RPBE. Of 5 differences over 0.3 eV between those cases, r²SCAN+rVV10 had the right sign in 3, and was off by 0.45 eV (55%) on average. One reference was measured in supercritical CO₂, and one is our slope through two measured rates. No barrier of a metal precursor, or on a nitride, was checked. As a rough test of energies, one molecule's ligand exchanges in r²SCAN+rVV10 released this share of a whole cycle's measured heat, which includes the film's condensation: 72% for Al₂O₃. These checks, and any counts of repeated searches, are from calculations in our DFT code, another code. On our DFT code's structures for 81 cases, VASP's barriers and energies differed from that code's by a mean 0.016 eV in r²SCAN+rVV10 (1.4% of their mean size), by 0.009 eV or less in HSE06-D3(BJ) and RPBE (under 1%), and by 0.031 eV in rev-vdW-DF2 (3%). In the 38 quickest of 64 cases that were repeated whole, r²SCAN+rVV10's values differed by a median 0.013 eV (1%). But three of those searches ended with another path or site, and had values up to fourfold, or 1.5 eV, apart. RPBE has no dispersion term, so can put a state that dispersion binds, as it does a large adsorbed molecule, far too high. The methods' agreement is therefore also counted without it."}], "members": [{"member": "one H₂O from the gas, which passes the proton on", "note": "Its own record lists a doubt.", "r²SCAN+rVV10": 0.52, "HSE06-D3(BJ)": 0.59, "rev-vdW-DF2": 0.64, "RPBE": 0.89, "ωB97M-V on a cluster": 0.44}, {"member": "one MeNH₂ from the gas, which passes the proton on", "note": "Its own record lists a doubt.", "r²SCAN+rVV10": 0.74, "HSE06-D3(BJ)": 0.89, "rev-vdW-DF2": 0.73, "RPBE": 0.99, "ωB97M-V on a cluster": 0.83}, {"member": "one NH₃ from the gas, which passes the proton on", "note": "Its own record lists a doubt.", "r²SCAN+rVV10": 0.73, "HSE06-D3(BJ)": 0.84, "rev-vdW-DF2": 0.65, "RPBE": 0.87}], "agreement": {"margin": 0.03, "all methods but RPBE and ωB97M-V on a cluster": {"on_each_member's_sign": {"agree": 3, "disagree": 0}, "on_each_pair's_order": {"agree": 1, "disagree": 0, "too_close_to_tell": 2}}, "all methods": {"on_each_member's_sign": {"agree": 3, "disagree": 0}, "on_each_pair's_order": {"agree": 1, "disagree": 0, "too_close_to_tell": 2}}, "HSE06-D3(BJ) against r²SCAN+rVV10": {"on_each_member's_sign": {"agree": 3, "disagree": 0}, "on_each_pair's_order": {"agree": 2, "disagree": 0, "too_close_to_tell": 1}, "mean_difference": 0.11, "mean_absolute_difference_as_percent_of_the_mean_size": 16.6, "mean_absolute_difference_in_changes_between_members_as_percent_of_their_mean_size": 36.4}, "rev-vdW-DF2 against r²SCAN+rVV10": {"on_each_member's_sign": {"agree": 3, "disagree": 0}, "on_each_pair's_order": {"agree": 1, "disagree": 0, "too_close_to_tell": 2}, "mean_difference": 0.01, "mean_absolute_difference_as_percent_of_the_mean_size": 10.6, "mean_absolute_difference_in_changes_between_members_as_percent_of_their_mean_size": 90.9}, "RPBE against r²SCAN+rVV10": {"on_each_member's_sign": {"agree": 3, "disagree": 0}, "on_each_pair's_order": {"agree": 1, "disagree": 0, "too_close_to_tell": 2}, "mean_difference": 0.253, "mean_absolute_difference_as_percent_of_the_mean_size": 38.2, "mean_absolute_difference_in_changes_between_members_as_percent_of_their_mean_size": 104.5}, "ωB97M-V on a cluster against r²SCAN+rVV10": {"on_each_member's_sign": {"agree": 2, "disagree": 0}, "on_each_pair's_order": {"agree": 1, "disagree": 0}, "mean_difference": 0.005, "mean_absolute_difference_as_percent_of_the_mean_size": 13.5, "mean_absolute_difference_in_changes_between_members_as_percent_of_their_mean_size": 77.3}}}, {"quantity": "the largest rise on the whole way from the reactants to the products, any desorption included, in eV", "methods_and_checks": [{"for": ["one H₂O from the gas, which passes the proton on", "one MeNH₂ from the gas, which passes the proton on"], "about": "Plane-wave PAW DFT on slabs in VASP 6.6.1, with no zero-point terms. A learned potential proposed the structures, r²SCAN+rVV10 converged them, and any other method is a single point on those. This sort of step missed our check against measurements. Against 4 measured apparent activation energies, of silanes with silica's OH and of water with Al–CH₃, with zero-point terms added, r²SCAN+rVV10 was off by 0.27 eV on average (31% of their mean size), and too low in 2. On the same structures the error was 0.26 eV (30%) in HSE06-D3(BJ), 0.28 eV (33%) in rev-vdW-DF2, 0.48 eV (56%) in RPBE. Of 5 differences over 0.3 eV between those cases, r²SCAN+rVV10 had the right sign in 3, and was off by 0.45 eV (55%) on average. One reference was measured in supercritical CO₂, and one is our slope through two measured rates. No barrier of a metal precursor, or on a nitride, was checked. As a rough test of energies, one molecule's ligand exchanges in r²SCAN+rVV10 released this share of a whole cycle's measured heat, which includes the film's condensation: 72% for Al₂O₃. These checks, and any counts of repeated searches, are from calculations in our DFT code, another code. On our DFT code's structures for 81 cases, VASP's barriers and energies differed from that code's by a mean 0.016 eV in r²SCAN+rVV10 (1.4% of their mean size), by 0.009 eV or less in HSE06-D3(BJ) and RPBE (under 1%), and by 0.031 eV in rev-vdW-DF2 (3%). In the 38 quickest of 64 cases that were repeated whole, r²SCAN+rVV10's values differed by a median 0.013 eV (1%). But three of those searches ended with another path or site, and had values up to fourfold, or 1.5 eV, apart. RPBE has no dispersion term, so can put a state that dispersion binds, as it does a large adsorbed molecule, far too high. The methods' agreement is therefore also counted without it. A value “on a cluster” is a hybrid's on the slab, corrected to the named method on a cluster that is cut from it, and so isn't independent of that hybrid's."}, {"for": ["one NH₃ from the gas, which passes the proton on"], "about": "Plane-wave PAW DFT on slabs in VASP 6.6.1, with no zero-point terms. A learned potential proposed the structures, r²SCAN+rVV10 converged them, and any other method is a single point on those. This sort of step missed our check against measurements. Against 4 measured apparent activation energies, of silanes with silica's OH and of water with Al–CH₃, with zero-point terms added, r²SCAN+rVV10 was off by 0.27 eV on average (31% of their mean size), and too low in 2. On the same structures the error was 0.26 eV (30%) in HSE06-D3(BJ), 0.28 eV (33%) in rev-vdW-DF2, 0.48 eV (56%) in RPBE. Of 5 differences over 0.3 eV between those cases, r²SCAN+rVV10 had the right sign in 3, and was off by 0.45 eV (55%) on average. One reference was measured in supercritical CO₂, and one is our slope through two measured rates. No barrier of a metal precursor, or on a nitride, was checked. As a rough test of energies, one molecule's ligand exchanges in r²SCAN+rVV10 released this share of a whole cycle's measured heat, which includes the film's condensation: 72% for Al₂O₃. These checks, and any counts of repeated searches, are from calculations in our DFT code, another code. On our DFT code's structures for 81 cases, VASP's barriers and energies differed from that code's by a mean 0.016 eV in r²SCAN+rVV10 (1.4% of their mean size), by 0.009 eV or less in HSE06-D3(BJ) and RPBE (under 1%), and by 0.031 eV in rev-vdW-DF2 (3%). In the 38 quickest of 64 cases that were repeated whole, r²SCAN+rVV10's values differed by a median 0.013 eV (1%). But three of those searches ended with another path or site, and had values up to fourfold, or 1.5 eV, apart. RPBE has no dispersion term, so can put a state that dispersion binds, as it does a large adsorbed molecule, far too high. The methods' agreement is therefore also counted without it."}], "members": [{"member": "one H₂O from the gas, which passes the proton on", "note": "Its own record lists a doubt.", "r²SCAN+rVV10": 1.24, "HSE06-D3(BJ)": 1.16, "rev-vdW-DF2": 1.18, "RPBE": 0.89, "ωB97M-V on a cluster": 1.14}, {"member": "one MeNH₂ from the gas, which passes the proton on", "note": "Its own record lists a doubt.", "r²SCAN+rVV10": 0.74, "HSE06-D3(BJ)": 0.89, "rev-vdW-DF2": 0.73, "RPBE": 0.99, "ωB97M-V on a cluster": 0.83}, {"member": "one NH₃ from the gas, which passes the proton on", "note": "Its own record lists a doubt.", "r²SCAN+rVV10": 0.73, "HSE06-D3(BJ)": 0.84, "rev-vdW-DF2": 0.65, "RPBE": 0.96}], "agreement": {"margin": 0.03, "all methods but RPBE and ωB97M-V on a cluster": {"on_each_member's_sign": {"agree": 3, "disagree": 0}, "on_each_pair's_order": {"agree": 2, "disagree": 0, "too_close_to_tell": 1}}, "all methods": {"on_each_member's_sign": {"agree": 3, "disagree": 0}, "on_each_pair's_order": {"agree": 0, "disagree": 2, "too_close_to_tell": 1}}, "HSE06-D3(BJ) against r²SCAN+rVV10": {"on_each_member's_sign": {"agree": 3, "disagree": 0}, "on_each_pair's_order": {"agree": 2, "disagree": 0, "too_close_to_tell": 1}, "mean_difference": 0.06, "mean_absolute_difference_as_percent_of_the_mean_size": 12.5, "mean_absolute_difference_in_changes_between_members_as_percent_of_their_mean_size": 45.1}, "rev-vdW-DF2 against r²SCAN+rVV10": {"on_each_member's_sign": {"agree": 3, "disagree": 0}, "on_each_pair's_order": {"agree": 2, "disagree": 0, "too_close_to_tell": 1}, "mean_difference": -0.05, "mean_absolute_difference_as_percent_of_the_mean_size": 5.5, "mean_absolute_difference_in_changes_between_members_as_percent_of_their_mean_size": 13.7}, "RPBE against r²SCAN+rVV10": {"on_each_member's_sign": {"agree": 3, "disagree": 0}, "on_each_pair's_order": {"agree": 0, "disagree": 2, "too_close_to_tell": 1}, "mean_difference": 0.0433, "mean_absolute_difference_as_percent_of_the_mean_size": 30.6, "mean_absolute_difference_in_changes_between_members_as_percent_of_their_mean_size": 117.6}, "ωB97M-V on a cluster against r²SCAN+rVV10": {"on_each_member's_sign": {"agree": 2, "disagree": 0}, "on_each_pair's_order": {"agree": 1, "disagree": 0}, "mean_difference": -0.005, "mean_absolute_difference_as_percent_of_the_mean_size": 9.6, "mean_absolute_difference_in_changes_between_members_as_percent_of_their_mean_size": 38.0}}}, {"quantity": "the saddle's energy from the gas, in eV", "methods_and_checks": [{"for": ["one H₂O from the gas, which passes the proton on", "one MeNH₂ from the gas, which passes the proton on"], "about": "Plane-wave PAW DFT on slabs in VASP 6.6.1, with no zero-point terms. A learned potential proposed the structures, r²SCAN+rVV10 converged them, and any other method is a single point on those. This sort of step missed our check against measurements. Against 4 measured apparent activation energies, of silanes with silica's OH and of water with Al–CH₃, with zero-point terms added, r²SCAN+rVV10 was off by 0.27 eV on average (31% of their mean size), and too low in 2. On the same structures the error was 0.26 eV (30%) in HSE06-D3(BJ), 0.28 eV (33%) in rev-vdW-DF2, 0.48 eV (56%) in RPBE. Of 5 differences over 0.3 eV between those cases, r²SCAN+rVV10 had the right sign in 3, and was off by 0.45 eV (55%) on average. One reference was measured in supercritical CO₂, and one is our slope through two measured rates. No barrier of a metal precursor, or on a nitride, was checked. As a rough test of energies, one molecule's ligand exchanges in r²SCAN+rVV10 released this share of a whole cycle's measured heat, which includes the film's condensation: 72% for Al₂O₃. These checks, and any counts of repeated searches, are from calculations in our DFT code, another code. On our DFT code's structures for 81 cases, VASP's barriers and energies differed from that code's by a mean 0.016 eV in r²SCAN+rVV10 (1.4% of their mean size), by 0.009 eV or less in HSE06-D3(BJ) and RPBE (under 1%), and by 0.031 eV in rev-vdW-DF2 (3%). In the 38 quickest of 64 cases that were repeated whole, r²SCAN+rVV10's values differed by a median 0.013 eV (1%). But three of those searches ended with another path or site, and had values up to fourfold, or 1.5 eV, apart. RPBE has no dispersion term, so can put a state that dispersion binds, as it does a large adsorbed molecule, far too high. The methods' agreement is therefore also counted without it. A value “on a cluster” is a hybrid's on the slab, corrected to the named method on a cluster that is cut from it, and so isn't independent of that hybrid's."}, {"for": ["one NH₃ from the gas, which passes the proton on"], "about": "Plane-wave PAW DFT on slabs in VASP 6.6.1, with no zero-point terms. A learned potential proposed the structures, r²SCAN+rVV10 converged them, and any other method is a single point on those. This sort of step missed our check against measurements. Against 4 measured apparent activation energies, of silanes with silica's OH and of water with Al–CH₃, with zero-point terms added, r²SCAN+rVV10 was off by 0.27 eV on average (31% of their mean size), and too low in 2. On the same structures the error was 0.26 eV (30%) in HSE06-D3(BJ), 0.28 eV (33%) in rev-vdW-DF2, 0.48 eV (56%) in RPBE. Of 5 differences over 0.3 eV between those cases, r²SCAN+rVV10 had the right sign in 3, and was off by 0.45 eV (55%) on average. One reference was measured in supercritical CO₂, and one is our slope through two measured rates. No barrier of a metal precursor, or on a nitride, was checked. As a rough test of energies, one molecule's ligand exchanges in r²SCAN+rVV10 released this share of a whole cycle's measured heat, which includes the film's condensation: 72% for Al₂O₃. These checks, and any counts of repeated searches, are from calculations in our DFT code, another code. On our DFT code's structures for 81 cases, VASP's barriers and energies differed from that code's by a mean 0.016 eV in r²SCAN+rVV10 (1.4% of their mean size), by 0.009 eV or less in HSE06-D3(BJ) and RPBE (under 1%), and by 0.031 eV in rev-vdW-DF2 (3%). In the 38 quickest of 64 cases that were repeated whole, r²SCAN+rVV10's values differed by a median 0.013 eV (1%). But three of those searches ended with another path or site, and had values up to fourfold, or 1.5 eV, apart. RPBE has no dispersion term, so can put a state that dispersion binds, as it does a large adsorbed molecule, far too high. The methods' agreement is therefore also counted without it."}], "members": [{"member": "one H₂O from the gas, which passes the proton on", "note": "Its own record lists a doubt.", "r²SCAN+rVV10": -1.29, "HSE06-D3(BJ)": -1.17, "rev-vdW-DF2": -1.08, "RPBE": 0.72, "ωB97M-V on a cluster": -1.24}, {"member": "one MeNH₂ from the gas, which passes the proton on", "note": "Its own record lists a doubt.", "r²SCAN+rVV10": -1.2, "HSE06-D3(BJ)": -1.06, "rev-vdW-DF2": -1.09, "RPBE": 0.96, "ωB97M-V on a cluster": -1.11}, {"member": "one NH₃ from the gas, which passes the proton on", "note": "Its own record lists a doubt.", "r²SCAN+rVV10": -1.04, "HSE06-D3(BJ)": -0.94, "rev-vdW-DF2": -0.97, "RPBE": 0.96}], "agreement": {"margin": 0.03, "all methods but RPBE and ωB97M-V on a cluster": {"on_each_member's_sign": {"agree": 3, "disagree": 0}, "on_each_pair's_order": {"agree": 2, "disagree": 0, "too_close_to_tell": 1}}, "all methods": {"on_each_member's_sign": {"agree": 0, "disagree": 3}, "on_each_pair's_order": {"agree": 1, "disagree": 0, "too_close_to_tell": 2}}, "HSE06-D3(BJ) against r²SCAN+rVV10": {"on_each_member's_sign": {"agree": 3, "disagree": 0}, "on_each_pair's_order": {"agree": 3, "disagree": 0}, "mean_difference": 0.12, "mean_absolute_difference_as_percent_of_the_mean_size": 10.2, "mean_absolute_difference_in_changes_between_members_as_percent_of_their_mean_size": 16.0}, "rev-vdW-DF2 against r²SCAN+rVV10": {"on_each_member's_sign": {"agree": 3, "disagree": 0}, "on_each_pair's_order": {"agree": 2, "disagree": 0, "too_close_to_tell": 1}, "mean_difference": 0.13, "mean_absolute_difference_as_percent_of_the_mean_size": 11.0, "mean_absolute_difference_in_changes_between_members_as_percent_of_their_mean_size": 56.0}, "RPBE against r²SCAN+rVV10": {"on_each_member's_sign": {"agree": 0, "disagree": 3}, "on_each_pair's_order": {"agree": 2, "disagree": 0, "too_close_to_tell": 1}, "mean_difference": 2.06, "mean_absolute_difference_as_percent_of_the_mean_size": 174.8, "mean_absolute_difference_in_changes_between_members_as_percent_of_their_mean_size": 64.0}, "ωB97M-V on a cluster against r²SCAN+rVV10": {"on_each_member's_sign": {"agree": 2, "disagree": 0}, "on_each_pair's_order": {"agree": 1, "disagree": 0}, "mean_difference": 0.07, "mean_absolute_difference_as_percent_of_the_mean_size": 5.6, "mean_absolute_difference_in_changes_between_members_as_percent_of_their_mean_size": 44.4}}}, {"quantity": "the adsorption energy, in eV", "methods_and_checks": [{"for": ["one H₂O from the gas, which passes the proton on", "one MeNH₂ from the gas, which passes the proton on"], "about": "Plane-wave PAW DFT on slabs in VASP 6.6.1, with no zero-point terms. A learned potential proposed the structures, r²SCAN+rVV10 converged them, and any other method is a single point on those. This sort of step missed our check against measurements. Against 4 measured apparent activation energies, of silanes with silica's OH and of water with Al–CH₃, with zero-point terms added, r²SCAN+rVV10 was off by 0.27 eV on average (31% of their mean size), and too low in 2. On the same structures the error was 0.26 eV (30%) in HSE06-D3(BJ), 0.28 eV (33%) in rev-vdW-DF2, 0.48 eV (56%) in RPBE. Of 5 differences over 0.3 eV between those cases, r²SCAN+rVV10 had the right sign in 3, and was off by 0.45 eV (55%) on average. One reference was measured in supercritical CO₂, and one is our slope through two measured rates. No barrier of a metal precursor, or on a nitride, was checked. As a rough test of energies, one molecule's ligand exchanges in r²SCAN+rVV10 released this share of a whole cycle's measured heat, which includes the film's condensation: 72% for Al₂O₃. These checks, and any counts of repeated searches, are from calculations in our DFT code, another code. On our DFT code's structures for 81 cases, VASP's barriers and energies differed from that code's by a mean 0.016 eV in r²SCAN+rVV10 (1.4% of their mean size), by 0.009 eV or less in HSE06-D3(BJ) and RPBE (under 1%), and by 0.031 eV in rev-vdW-DF2 (3%). In the 38 quickest of 64 cases that were repeated whole, r²SCAN+rVV10's values differed by a median 0.013 eV (1%). But three of those searches ended with another path or site, and had values up to fourfold, or 1.5 eV, apart. RPBE has no dispersion term, so can put a state that dispersion binds, as it does a large adsorbed molecule, far too high. The methods' agreement is therefore also counted without it. A value “on a cluster” is a hybrid's on the slab, corrected to the named method on a cluster that is cut from it, and so isn't independent of that hybrid's."}, {"for": ["one NH₃ from the gas, which passes the proton on"], "about": "Plane-wave PAW DFT on slabs in VASP 6.6.1, with no zero-point terms. A learned potential proposed the structures, r²SCAN+rVV10 converged them, and any other method is a single point on those. This sort of step missed our check against measurements. Against 4 measured apparent activation energies, of silanes with silica's OH and of water with Al–CH₃, with zero-point terms added, r²SCAN+rVV10 was off by 0.27 eV on average (31% of their mean size), and too low in 2. On the same structures the error was 0.26 eV (30%) in HSE06-D3(BJ), 0.28 eV (33%) in rev-vdW-DF2, 0.48 eV (56%) in RPBE. Of 5 differences over 0.3 eV between those cases, r²SCAN+rVV10 had the right sign in 3, and was off by 0.45 eV (55%) on average. One reference was measured in supercritical CO₂, and one is our slope through two measured rates. No barrier of a metal precursor, or on a nitride, was checked. As a rough test of energies, one molecule's ligand exchanges in r²SCAN+rVV10 released this share of a whole cycle's measured heat, which includes the film's condensation: 72% for Al₂O₃. These checks, and any counts of repeated searches, are from calculations in our DFT code, another code. On our DFT code's structures for 81 cases, VASP's barriers and energies differed from that code's by a mean 0.016 eV in r²SCAN+rVV10 (1.4% of their mean size), by 0.009 eV or less in HSE06-D3(BJ) and RPBE (under 1%), and by 0.031 eV in rev-vdW-DF2 (3%). In the 38 quickest of 64 cases that were repeated whole, r²SCAN+rVV10's values differed by a median 0.013 eV (1%). But three of those searches ended with another path or site, and had values up to fourfold, or 1.5 eV, apart. RPBE has no dispersion term, so can put a state that dispersion binds, as it does a large adsorbed molecule, far too high. The methods' agreement is therefore also counted without it."}], "members": [{"member": "one H₂O from the gas, which passes the proton on", "note": "Its own record lists a doubt.", "r²SCAN+rVV10": -1.75, "HSE06-D3(BJ)": -1.71, "rev-vdW-DF2": -1.62, "RPBE": -0.16, "ωB97M-V on a cluster": -1.68}, {"member": "one MeNH₂ from the gas, which passes the proton on", "note": "Its own record lists a doubt.", "r²SCAN+rVV10": -1.94, "HSE06-D3(BJ)": -1.95, "rev-vdW-DF2": -1.82, "RPBE": -0.03, "ωB97M-V on a cluster": -1.94}, {"member": "one NH₃ from the gas, which passes the proton on", "note": "Its own record lists a doubt.", "r²SCAN+rVV10": -1.77, "HSE06-D3(BJ)": -1.78, "rev-vdW-DF2": -1.62, "RPBE": 0.09}], "agreement": {"margin": 0.03, "all methods but RPBE and ωB97M-V on a cluster": {"on_each_member's_sign": {"agree": 3, "disagree": 0}, "on_each_pair's_order": {"agree": 2, "disagree": 0, "too_close_to_tell": 1}}, "all methods": {"on_each_member's_sign": {"agree": 1, "disagree": 1, "too_close_to_tell": 1}, "on_each_pair's_order": {"agree": 1, "disagree": 2}}, "HSE06-D3(BJ) against r²SCAN+rVV10": {"on_each_member's_sign": {"agree": 3, "disagree": 0}, "on_each_pair's_order": {"agree": 2, "disagree": 0, "too_close_to_tell": 1}, "mean_difference": 0.00667, "mean_absolute_difference_as_percent_of_the_mean_size": 1.1, "mean_absolute_difference_in_changes_between_members_as_percent_of_their_mean_size": 26.3}, "rev-vdW-DF2 against r²SCAN+rVV10": {"on_each_member's_sign": {"agree": 3, "disagree": 0}, "on_each_pair's_order": {"agree": 2, "disagree": 0, "too_close_to_tell": 1}, "mean_difference": 0.133, "mean_absolute_difference_as_percent_of_the_mean_size": 7.3, "mean_absolute_difference_in_changes_between_members_as_percent_of_their_mean_size": 15.8}, "RPBE against r²SCAN+rVV10": {"on_each_member's_sign": {"agree": 1, "disagree": 1, "too_close_to_tell": 1}, "on_each_pair's_order": {"agree": 1, "disagree": 1, "too_close_to_tell": 1}, "mean_difference": 1.79, "mean_absolute_difference_as_percent_of_the_mean_size": 98.2, "mean_absolute_difference_in_changes_between_members_as_percent_of_their_mean_size": 168.4}, "ωB97M-V on a cluster against r²SCAN+rVV10": {"on_each_member's_sign": {"agree": 2, "disagree": 0}, "on_each_pair's_order": {"agree": 1, "disagree": 0}, "mean_difference": 0.035, "mean_absolute_difference_as_percent_of_the_mean_size": 1.9, "mean_absolute_difference_in_changes_between_members_as_percent_of_their_mean_size": 36.8}}}, {"quantity": "the reaction energy, in eV", "methods_and_checks": [{"for": ["one H₂O from the gas, which passes the proton on", "one MeNH₂ from the gas, which passes the proton on"], "about": "Plane-wave PAW DFT on slabs in VASP 6.6.1, with no zero-point terms. A learned potential proposed the structures, r²SCAN+rVV10 converged them, and any other method is a single point on those. This sort of step missed our check against measurements. Against 4 measured apparent activation energies, of silanes with silica's OH and of water with Al–CH₃, with zero-point terms added, r²SCAN+rVV10 was off by 0.27 eV on average (31% of their mean size), and too low in 2. On the same structures the error was 0.26 eV (30%) in HSE06-D3(BJ), 0.28 eV (33%) in rev-vdW-DF2, 0.48 eV (56%) in RPBE. Of 5 differences over 0.3 eV between those cases, r²SCAN+rVV10 had the right sign in 3, and was off by 0.45 eV (55%) on average. One reference was measured in supercritical CO₂, and one is our slope through two measured rates. No barrier of a metal precursor, or on a nitride, was checked. As a rough test of energies, one molecule's ligand exchanges in r²SCAN+rVV10 released this share of a whole cycle's measured heat, which includes the film's condensation: 72% for Al₂O₃. These checks, and any counts of repeated searches, are from calculations in our DFT code, another code. On our DFT code's structures for 81 cases, VASP's barriers and energies differed from that code's by a mean 0.016 eV in r²SCAN+rVV10 (1.4% of their mean size), by 0.009 eV or less in HSE06-D3(BJ) and RPBE (under 1%), and by 0.031 eV in rev-vdW-DF2 (3%). In the 38 quickest of 64 cases that were repeated whole, r²SCAN+rVV10's values differed by a median 0.013 eV (1%). But three of those searches ended with another path or site, and had values up to fourfold, or 1.5 eV, apart. RPBE has no dispersion term, so can put a state that dispersion binds, as it does a large adsorbed molecule, far too high. The methods' agreement is therefore also counted without it. A value “on a cluster” is a hybrid's on the slab, corrected to the named method on a cluster that is cut from it, and so isn't independent of that hybrid's."}, {"for": ["one NH₃ from the gas, which passes the proton on"], "about": "Plane-wave PAW DFT on slabs in VASP 6.6.1, with no zero-point terms. A learned potential proposed the structures, r²SCAN+rVV10 converged them, and any other method is a single point on those. This sort of step missed our check against measurements. Against 4 measured apparent activation energies, of silanes with silica's OH and of water with Al–CH₃, with zero-point terms added, r²SCAN+rVV10 was off by 0.27 eV on average (31% of their mean size), and too low in 2. On the same structures the error was 0.26 eV (30%) in HSE06-D3(BJ), 0.28 eV (33%) in rev-vdW-DF2, 0.48 eV (56%) in RPBE. Of 5 differences over 0.3 eV between those cases, r²SCAN+rVV10 had the right sign in 3, and was off by 0.45 eV (55%) on average. One reference was measured in supercritical CO₂, and one is our slope through two measured rates. No barrier of a metal precursor, or on a nitride, was checked. As a rough test of energies, one molecule's ligand exchanges in r²SCAN+rVV10 released this share of a whole cycle's measured heat, which includes the film's condensation: 72% for Al₂O₃. These checks, and any counts of repeated searches, are from calculations in our DFT code, another code. On our DFT code's structures for 81 cases, VASP's barriers and energies differed from that code's by a mean 0.016 eV in r²SCAN+rVV10 (1.4% of their mean size), by 0.009 eV or less in HSE06-D3(BJ) and RPBE (under 1%), and by 0.031 eV in rev-vdW-DF2 (3%). In the 38 quickest of 64 cases that were repeated whole, r²SCAN+rVV10's values differed by a median 0.013 eV (1%). But three of those searches ended with another path or site, and had values up to fourfold, or 1.5 eV, apart. RPBE has no dispersion term, so can put a state that dispersion binds, as it does a large adsorbed molecule, far too high. The methods' agreement is therefore also counted without it."}], "members": [{"member": "one H₂O from the gas, which passes the proton on", "note": "Its own record lists a doubt.", "r²SCAN+rVV10": -1.23, "HSE06-D3(BJ)": -1.26, "rev-vdW-DF2": -1.15, "RPBE": -0.61}, {"member": "one MeNH₂ from the gas, which passes the proton on", "note": "Its own record lists a doubt.", "r²SCAN+rVV10": -1.23, "HSE06-D3(BJ)": -1.25, "rev-vdW-DF2": -1.15, "RPBE": -0.62}, {"member": "one NH₃ from the gas, which passes the proton on", "note": "Its own record lists a doubt.", "r²SCAN+rVV10": -1.23, "HSE06-D3(BJ)": -1.26, "rev-vdW-DF2": -1.15, "RPBE": -0.62}], "agreement": {"margin": 0.03, "all methods but RPBE": {"on_each_member's_sign": {"agree": 3, "disagree": 0}, "on_each_pair's_order": {"agree": 0, "disagree": 0, "too_close_to_tell": 3}}, "all methods": {"on_each_member's_sign": {"agree": 3, "disagree": 0}, "on_each_pair's_order": {"agree": 0, "disagree": 0, "too_close_to_tell": 3}}, "HSE06-D3(BJ) against r²SCAN+rVV10": {"on_each_member's_sign": {"agree": 3, "disagree": 0}, "on_each_pair's_order": {"agree": 0, "disagree": 0, "too_close_to_tell": 3}, "mean_difference": -0.0267, "mean_absolute_difference_as_percent_of_the_mean_size": 2.2, "mean_absolute_difference_in_changes_between_members_as_percent_of_their_mean_size": null}, "rev-vdW-DF2 against r²SCAN+rVV10": {"on_each_member's_sign": {"agree": 3, "disagree": 0}, "on_each_pair's_order": {"agree": 0, "disagree": 0, "too_close_to_tell": 3}, "mean_difference": 0.08, "mean_absolute_difference_as_percent_of_the_mean_size": 6.5, "mean_absolute_difference_in_changes_between_members_as_percent_of_their_mean_size": null}, "RPBE against r²SCAN+rVV10": {"on_each_member's_sign": {"agree": 3, "disagree": 0}, "on_each_pair's_order": {"agree": 0, "disagree": 0, "too_close_to_tell": 3}, "mean_difference": 0.613, "mean_absolute_difference_as_percent_of_the_mean_size": 49.9, "mean_absolute_difference_in_changes_between_members_as_percent_of_their_mean_size": null}}}]}